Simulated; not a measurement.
{"formula": "Ba5Si3F", "space_group": "I4/mcm", "property": "band gap", "method": {"name": "HSE06, without phonons or spin–orbit coupling", "program": "dft", "known_error": "In our tests HSE06 closed several narrow gaps, of up to 0.3 eV, and an optical one of 0.75 eV. A zero can also be false where the real crystal has a lower symmetry."}, "notes": ["The calculation keeps the crystal's symmetry, so it could miss a gap that needs orbitals or charges to order, or atoms to pair."], "structure": {"cell": {"a": 8.478, "c": 16.565}, "sites": [["Ba", "4c", 0, 0, 0], ["Ba", "16l", 0.1719, 0.6719, 0.1498], ["Si", "4a", 0, 0, 0.25], ["Si", "8h", 0.4004, 0.9004, 0], ["F", "4b", 0, 0.5, 0.25]], "relaxed_in": "r²SCAN", "starting_structure": "a guess, made by putting other elements into a known structure and scaling its cell"}, "values": {"band_gap_eV": 0.0}, "ground_state": {"method": "r²SCAN", "program": "dft", "energy_above_hull_meV_per_atom": 19, "band_gap_eV": 0.0, "magnetic_order": "none"}, "run_times": {"this_property": ["HSE06 single point with band energies (18 atoms, 32 k-points, bands at 3 k-points): 26 s on 32 vCPUs (AMD EPYC)."]}}